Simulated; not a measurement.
{"defect": "a vacancy of O", "passivant": "F", "place": "0.3 Å into the amorphous Hf₀.₅Zr₀.₅O₂ from interface 1, amorphous Hf₀.₅Zr₀.₅O₂ under amorphous SiO₂", "stack": "amorphous Hf₀.₅Zr₀.₅O₂ on amorphous SiO₂", "series": ["the passivants of one O vacancy (at O71, a vacancy of O) in a stack of amorphous Hf₀.₅Zr₀.₅O₂ on amorphous SiO₂, by the passivant", "F, at the vacancy that O71 leaves in a stack of amorphous HfO₂ on amorphous SiO₂, and in stacks of the same bonding, by the share of Zr among Hf and Zr"], "model": "The clean cell has 225 atoms and is 11.0 × 11.0 Å in the plane. It repeats 12 Å of amorphous Hf₀.₅Zr₀.₅O₂ and 12 Å of amorphous SiO₂, with no vacuum. The periodic stack has 12 Å of amorphous Hf₀.₅Zr₀.₅O₂ and 12 Å of amorphous SiO₂, with two abrupt interfaces and no hydrogen. Both glasses were melted and quenched together, with walls to keep their cations from mixing, on the learned potential NEP89, and then annealed on the learned potential PET-MAD, while a restraint kept the layers from polarising along the normal. This one was chosen from 12 that r²SCAN relaxed, by their energies, gaps, built-in fields and odd coordinations. It was made with Hf, of which Zr then replaced half. r²SCAN aged it by keeping whichever of 483 local disturbances lowered it, and relaxed its atoms and its period at a fixed area. It is one model of many possible local structures.", "method": "Plane-wave PAW DFT in our DFT code, with waves that fade out about a cutoff of 510 eV and end at 561, the one k-point (¼, ¼, ¼) and 0.01 eV of Gaussian smearing. The meta-GGA r²SCAN and the screened hybrid HSE06 each relaxed all the atoms, at a fixed lattice. The learned potential PET-MAD, which knows no charge, relaxed 74 starts of the bare defect and 46 with the passivant, and proposed their forms. Rough neutral single points, and then the relaxed states' orbitals, suggested which charges could be stable with the Fermi level between about -0.8 and 6.7 eV on HSE06's scale below. No charge past ±4 was tried, nor past ±2 in a cell that differs from the clean one only by an O atom or an added H. r²SCAN relaxed the likeliest forms, and any that were built by rule, with the charge +2, +1 or 0 when bare and +1, 0 or −1 with the passivant. In each charge that the bare defect or the passivated one held, it also relaxed any new form among the lowest two that another learned potential found from those forms and 32 or more distortions. For the bare and the passivated defect that search had two rounds, whose starts and forms are counted together, repeats included. The second had more and other distortions, and handed up to twice as many forms to r²SCAN. HSE06 relaxed the lowest of them, and further starts. Each charge's lowest state was then solved again with a free spin and a search for lower electronic states. A charge counts only if it stays at the defect, and its periodic images are removed by this study's own solution of Komsa and Pasquarello's model for layered dielectrics. The single points are only of the charges that HSE06 holds. So small a cell can't show a shallow level. A layer's band edges are calculated apart, in the same functional on a k-mesh, and lined up by the potential at its inner atoms. They are the bulk material's, and lack a thin layer's confinement, though a monolayer's are those of the lone sheet. A crystal's have r²SCAN's shift from spin–orbit coupling, which nothing else has, and a glass's lie in the tails of its bands. No energy has vibrations or temperature.", "known_errors": "Against 10 measured activation energies of H₂'s reaction with dangling bonds and of the H's loss, with zero-point terms, HSE06 was 0.35 eV off on average (16% of their size). That missed our marks, but beat predicting no change between like cases. The others' mean misses were: HISS 0.36 eV (17%), r²SCAN 0.39 eV (18%). At the Si and Ge of a channel, its barriers counted from H₂ in the gas were on average 0.33 eV too low (21%), and its energies to free an H atom 0.48 eV too high (18%). Some of the measured barriers count from H₂ dissolved in the oxide, which could move that first error by 0.1 eV (6%) either way. Those are all in Si, SiGe, SiC or SiO₂, and no other material's, passivant's or step's energy was checked. r²SCAN's anharmonic X–H stretches were on average 2.6% from 12 measured ones, some of them on free surfaces. That failed our check, as it did no better between like cases than predicting no change. Against 10 measured levels of dangling bonds at Si and SiC under SiO₂, HSE06 was 0.58 eV off on average (28% of the gap). That failed our check, as it did no better between like cases than predicting no change. On Si its +1/0 levels were on average 0.31 eV too low (28%), and its 0/−1 levels 0.13 eV too high (12%). On SiC those of a C adatom over a second-layer C, which may not be the measured centre, were 2.01 eV too high (62%). Against 46 measured levels of main-group defects in bulk crystals, placed in the middle of such stacks' channels, HSE06 gave a value for 43, and was 0.13 eV off on average (7% of the gap). That missed our marks, but beat predicting no change between like cases. Against 24 measured levels of transition metals placed likewise, HSE06 was 0.18 eV off on average (13% of the gap). That passed our check. Against 9 measured levels in insulators, which are less surely assigned, HSE06 gave a value for 7, and was 0.54 eV off on average (8% of the insulator's calculated gap), mostly too low. That missed our marks, but beat predicting no change between like cases. Against 36 measured valence offsets at insulators, HSE06 was 0.73 eV off on average (36% of their size), mostly too low. That missed our marks, but beat predicting no change between like cases. HSE06's isotropic hyperfine couplings were a median of 22% from 9 measured ones. That missed our marks, but beat predicting no change between like cases. A 4×4 k-mesh moved r²SCAN's formation energies of seven defects by up to 0.03 eV (about 1%) in a stack on Si that is 12 Å wide, and a Si vacancy's by 0.18 eV (about 5%) in one of 11 Å. The search for forms had one round unless the method says two, and it can miss a lower one, above all in a glass. After one round, a harder search put some charge over 0.1 eV lower in r²SCAN in 18 of 70 random defects, by 0.55 eV on average (19% of those formation energies) and up to 1.3. After two, a third round did so in 8 of 50 others, by 0.47 eV on average (23% of those formation energies) and up to 1.0. A state with fewer than two unpaired electrons had our DFT code's light search for lower electronic states, and its standard one lowered none of 180 such states. In 139 defects, VASP's r²SCAN levels on the same structures differed by 0.02 eV on average (0.8% of the first layer's HSE06 gap). In 73 cases drawn at random, a wider search from another seed found a passivated form over 0.1 eV lower in r²SCAN for 21, by up to 3.44 eV (74% of its binding energy). In 69 cases, VASP's r²SCAN binding energy on the same structures differed by 0.03 eV on average (0.5%).", "notes": ["The lone interstitial: In HSE06's charge −1 it brings the new bond Si140–F226. Charge +1 is lower in part of the gap, with holes in a new bond between two of the stack's anions beside the F.", "Bare: No vacancy was annealed. An ionic glass can close up around an ionised one, so charge +2 may reach lower forms, which would raise its levels. In two bulk cells of amorphous IGZO, anneals gained 0.5 to 0.9 eV, though much of that may have been the glass's own ageing.", "With the passivant: In HSE06 these atoms have left their sites in the clean stack, by up to 1.5 Å: in charge −1, F226. The energies and levels of such a charge include that rearrangement.", "With the passivant: In charge −1 it lies 1.6 Å into the amorphous Hf₀.₅Zr₀.₅O₂ from interface 1, amorphous Hf₀.₅Zr₀.₅O₂ under amorphous SiO₂."], "conventions": "Edges, levels and orbitals count from each functional's own valence edge of amorphous Hf₀.₅Zr₀.₅O₂, where that layer comes nearest to the bare defect, though a lone interstitial inside that layer counts from the edge at its own place. A built-in field makes that edge vary with depth, which moves any energy that changes the charge. A binding energy is what it takes to remove the passivant, and a reaction energy is negative where passivation gives energy off. An energy at an edge or at mid-gap has the Fermi level there in amorphous Hf₀.₅Zr₀.₅O₂, and each defect in its lowest held charge. Atoms keep their numbers in the clean stack, added ones follow those, and z runs across the layers. Each near atom is at its periodic image nearest the defect, so a bond may cross the cell's edge. An IAO charge is an atom's charge in our DFT code's intrinsic atomic orbitals.", "band_edges_eV": {"HSE06": {"amorphous Hf₀.₅Zr₀.₅O₂": {"valence": 0.0, "conduction": 5.31}, "amorphous SiO₂": {"valence": -0.77, "conduction": 6.7}}, "HISS": {"amorphous Hf₀.₅Zr₀.₅O₂": {"valence": 0.0, "conduction": 6.11}, "amorphous SiO₂": {"valence": -0.88, "conduction": 7.66}}, "TASK": {"amorphous Hf₀.₅Zr₀.₅O₂": {"valence": 0.0, "conduction": 5.0}, "amorphous SiO₂": {"valence": -0.78, "conduction": 7.72}}, "r²SCAN": {"amorphous Hf₀.₅Zr₀.₅O₂": {"valence": 0.0, "conduction": 4.22}, "amorphous SiO₂": {"valence": -0.67, "conduction": 5.69}}}, "binding_energy_eV": {"against a free F atom": {"with both in charge +1": {"HSE06": 6.89, "HISS": 7.11, "r²SCAN": 7.1}, "with both in charge 0": {"HSE06": 4.65, "HISS": 4.85, "r²SCAN": 4.98}, "at the valence edge": {"HSE06": 2.8, "HISS": 2.49, "r²SCAN": 3.88}, "at mid-gap": {"HSE06": 5.45, "HISS": 5.55, "r²SCAN": 5.99}}, "against interstitial F, as found at one place 4.8 Å into the amorphous SiO₂": {"at the valence edge, with that as the fluoride ion": {"HSE06": 3.46, "r²SCAN": 3.48}, "at mid-gap, with that as the fluoride ion": {"HSE06": 3.46, "r²SCAN": 3.48}, "at the conduction edge, with that as the fluoride ion": {"HSE06": 2.0}, "at the valence edge, with that in its lowest charge, which in HSE06 is +1": {"HSE06": 1.13, "r²SCAN": 2.37}}}, "reaction_energy_at_mid-gap_eV": {"exchanging atoms with F₂ molecules": {"HSE06": -4.68, "HISS": -4.9, "r²SCAN": -5.13}, "from HF, giving off 1/2 H₂": {"HSE06": -1.77, "HISS": -1.86, "r²SCAN": -2.32}}, "effect on the gap of amorphous Hf₀.₅Zr₀.₅O₂": {"bare, it has a deep level in the gap; with the passivant, it has a deep level in the gap": ["HSE06", "HISS", "TASK", "r²SCAN"]}, "lowest_held_charges_as_the_Fermi_level_rises_through_that_gap": {"passivated": {"HSE06": ["+1", "−1"], "HISS": ["+1", "−1"], "TASK": ["+1", "−1"], "r²SCAN": ["+1", "−1"]}}, "charge_transition_levels_eV": {"bare": {"+2/+1, which are never the lowest together in HSE06": {"HSE06": 4.09, "HISS": 4.61, "TASK": 3.96, "r²SCAN": 3.22}, "+2/0": {"HSE06": 3.26, "HISS": 3.82, "TASK": 2.99, "r²SCAN": 2.49}, "+1/0, which are never the lowest together in HSE06": {"HSE06": 2.43, "HISS": 3.02, "TASK": 2.01, "r²SCAN": 1.76}}, "passivated": {"+1/0, which are never the lowest together in HSE06": {"HSE06": 4.68, "HISS": 5.28, "TASK": 4.47, "r²SCAN": 3.87}, "+1/−1": {"HSE06": 3.99, "HISS": 4.61, "TASK": 3.67, "r²SCAN": 3.2}, "0/−1, which are never the lowest together in HSE06": {"HSE06": 3.31, "HISS": 3.95, "TASK": 2.87, "r²SCAN": 2.54}}}, "agreement_of_the_functionals": {"spread_of_the_binding_energy_at_mid-gap": "0.54 eV, or 10% of HSE06's binding energy", "all_give_the_reaction_with_the_elements_one_sign": true}, "bare_at_mid-gap_in_HSE06": [{"charge": "+2", "net_spin_moment_mu_B": 0, "atoms": [{"atom": "Si131", "bonds_angstrom": {"O61": 1.588, "O83": 1.613, "O76": 1.638, "O209": 1.705}, "bond_angles_degrees": [88.8, 109.0, 111.4, 111.6, 115.1, 119.3], "iao_charge": 1.8, "iao_charge_in_the_clean_stack": 1.77}, {"atom": "Zr19", "bonds_angstrom": {"O100": 1.936, "O43": 1.945, "O47": 2.063, "O198": 2.082, "O209": 2.159}, "iao_charge": 1.62, "iao_charge_in_the_clean_stack": 1.6}, {"atom": "Hf10", "bonds_angstrom": {"O179": 1.919, "O177": 2.046, "O91": 2.053, "O215": 2.06, "O195": 2.155}, "iao_charge": 1.6, "iao_charge_in_the_clean_stack": 1.59}, {"atom": "O220", "bonds_angstrom": {"Zr17": 2.026, "Hf8": 2.085, "Zr25": 2.13}, "bond_angles_degrees": [109.3, 114.0, 121.5], "iao_charge": -0.79, "iao_charge_in_the_clean_stack": -0.8}, {"atom": "Zr11", "bonds_angstrom": {"O181": 1.983, "O84": 2.033, "O194": 2.137, "O163": 2.188, "O65": 2.19, "O204": 2.197}, "iao_charge": 1.64, "iao_charge_in_the_clean_stack": 1.64}, {"atom": "O69", "bonds_angstrom": {"Hf20": 2.094, "Hf8": 2.098, "Hf34": 2.113}, "bond_angles_degrees": [98.3, 103.3, 115.5], "iao_charge": -0.78, "iao_charge_in_the_clean_stack": -0.83}, {"atom": "Hf20", "bonds_angstrom": {"O106": 2.08, "O222": 2.094, "O69": 2.094, "O195": 2.119, "O109": 2.127, "O91": 2.138}, "iao_charge": 1.56, "iao_charge_in_the_clean_stack": 1.57}, {"atom": "O50", "bonds_angstrom": {"Hf40": 2.008, "Hf34": 2.063, "Hf14": 2.257}, "bond_angles_degrees": [92.9, 109.2, 147.9], "iao_charge": -0.77, "iao_charge_in_the_clean_stack": -0.78}], "distances_across_the_defect_angstrom": {"Si131–Zr19": 3.57}, "new_bonds_angstrom": {"Hf14–O50": 2.26, "Si131–O209": 1.7}, "broken_bonds_angstrom": {"Hf10–O220": 2.97, "Zr11–O69": 3.16, "Hf20–O50": 3.0}, "largest_move_of_a_host_atom_angstrom": {"within 5 Å": 1.68, "beyond": 0.58}, "localised_orbitals": [{"eV": 4.97, "spin": "both", "filling": 0.0, "share_on_the_near_atoms": 0.54, "largest_shares": {"Zr19": 0.29, "Hf14": 0.1, "Zr23": 0.05, "O198": 0.05}}, {"eV": 5.07, "spin": "both", "filling": 0.0, "share_on_the_near_atoms": 0.47, "largest_shares": {"Zr19": 0.24, "Zr23": 0.06, "Zr33": 0.04, "O47": 0.04}}], "included_correction_for_periodic_images_eV": 0.27}], "passivated_in_HSE06": [{"charge": "+1", "net_spin_moment_mu_B": 0, "atoms": [{"atom": "F226", "bonds_angstrom": {"Si131": 1.627, "Zr19": 2.353}, "bond_angles_degrees": [124.4], "iao_charge": -0.5}], "new_bonds_angstrom": {"Zr19–F226": 2.35, "Si131–F226": 1.63}, "largest_move_of_a_host_atom_angstrom": {"within 5 Å": 0.28, "beyond": 0.1}, "included_correction_for_periodic_images_eV": 0.07, "near_atoms_angstrom": {"F226": [-0.06, 0.07, 0.02], "Si131": [-0.66, 0.61, 1.43], "Zr19": [1.49, 1.24, -1.31], "O83": [-1.73, 1.69, 0.89], "O61": [-1.31, -0.63, 2.17], "O209": [2.25, 1.31, 0.47], "O76": [0.47, 1.33, 2.29], "O100": [0.69, -0.04, -2.67], "Si148": [2.07, 1.08, 2.05], "O47": [0.08, 2.76, -1.52], "O177": [0.81, -2.83, -1.29], "O88": [0.6, -2.35, 2.12], "O193": [1.07, -2.34], "O91": [-2.09, -1.91, -2.01], "O48": [2.38, -0.39, 2.56], "Hf8": [-1.24, -0.49, -3.29], "Si122": [-0.61, -1.81, 3.07]}}, {"charge": "0", "net_spin_moment_mu_B": 1, "atoms": [{"atom": "F226", "bonds_angstrom": {"Si131": 1.615, "Zr19": 2.425}, "bond_angles_degrees": [121.6], "iao_charge": -0.51}, {"atom": "Zr19", "bonds_angstrom": {"O209": 1.958, "O100": 2.091, "O43": 2.101, "O47": 2.129, "O198": 2.293, "F226": 2.425}, "iao_charge": 1.33, "iao_charge_in_the_clean_stack": 1.6}], "new_bonds_angstrom": {"Zr19–F226": 2.42, "Hf28–O89": 2.52, "Si131–F226": 1.62}, "largest_move_of_a_host_atom_angstrom": {"within 5 Å": 0.22, "beyond": 0.19}, "hirshfeld_spins": {"Zr19": 0.54, "Hf14": 0.1, "Zr1": 0.09}, "hyperfine_couplings_MHz": [{"atom": "Zr19", "isotope": "Zr-91", "isotropic": 102.5, "principal_values": [83.1, 87.6, 136.9]}, {"atom": "F226", "isotope": "F-19", "isotropic": 12.3, "principal_values": [-1.3, 1.1, 37.0]}, {"atom": "Zr1", "isotope": "Zr-91", "isotropic": 20.6, "principal_values": [18.3, 19.8, 23.8]}, {"atom": "Hf14", "isotope": "Hf-177", "isotropic": -12.3, "principal_values": [-17.8, -12.5, -6.6]}], "localised_orbitals": [{"eV": 3.92, "spin": "up", "filling": 1.0, "share_on_the_near_atoms": 0.6, "largest_shares": {"Zr19": 0.46, "O43": 0.08, "Hf14": 0.07}}], "included_correction_for_periodic_images_eV": -0.01}, {"charge": "−1", "net_spin_moment_mu_B": 0, "atoms": [{"atom": "F226", "bonds_angstrom": {"Zr19": 2.103, "Hf8": 2.162, "Zr25": 2.594}, "bond_angles_degrees": [88.7, 94.7, 114.0], "iao_charge": -0.48}, {"atom": "Zr9", "bonds_angstrom": {"O56": 2.052, "O160": 2.068, "O100": 2.093, "O184": 2.123, "O163": 2.176, "O113": 2.327}, "iao_charge": 1.65, "iao_charge_in_the_clean_stack": 1.63}, {"atom": "O204", "bonds_angstrom": {"Hf12": 2.042, "Zr13": 2.067, "Zr11": 2.187}, "bond_angles_degrees": [91.5, 133.1, 133.1], "iao_charge": -0.79, "iao_charge_in_the_clean_stack": -0.8}, {"atom": "Zr11", "bonds_angstrom": {"O181": 1.991, "O84": 2.028, "O163": 2.063, "O194": 2.155, "O204": 2.187, "O65": 2.261}, "iao_charge": 1.62, "iao_charge_in_the_clean_stack": 1.64}, {"atom": "O69", "bonds_angstrom": {"Hf20": 2.068, "Hf34": 2.095, "Hf8": 2.17}, "bond_angles_degrees": [99.6, 103.9, 118.5], "iao_charge": -0.79, "iao_charge_in_the_clean_stack": -0.83}, {"atom": "Hf20", "bonds_angstrom": {"O91": 2.068, "O69": 2.068, "O106": 2.092, "O222": 2.101, "O195": 2.116, "O109": 2.156}, "iao_charge": 1.53, "iao_charge_in_the_clean_stack": 1.57}, {"atom": "O50", "bonds_angstrom": {"Hf40": 1.979, "Hf34": 2.072, "Hf14": 2.257}, "bond_angles_degrees": [94.1, 110.2, 150.0], "iao_charge": -0.77, "iao_charge_in_the_clean_stack": -0.78}, {"atom": "Zr35", "bonds_angstrom": {"O171": 1.96, "O108": 1.986, "O79": 2.008, "O160": 2.03, "O224": 2.155}, "iao_charge": 1.54, "iao_charge_in_the_clean_stack": 1.55}], "new_bonds_angstrom": {"Hf8–F226": 2.16, "Zr9–O100": 2.09, "Hf14–O50": 2.26, "Zr19–F226": 2.1, "Zr25–F226": 2.59}, "broken_bonds_angstrom": {"Zr9–O204": 3.14, "Zr11–O69": 3.27, "Hf20–O50": 3.13, "Zr35–O43": 3.14}, "largest_move_of_a_host_atom_angstrom": {"within 5 Å": 0.71, "beyond": 0.68}, "localised_orbitals": [{"eV": 2.01, "spin": "both", "filling": 1.0, "share_on_the_near_atoms": 0.86, "largest_shares": {"Si131": 0.45, "Zr19": 0.14, "O76": 0.08}}], "included_correction_for_periodic_images_eV": 0.02}], "higher_forms_with_the_passivant": {"charge +1": {"r²SCAN": [{"eV_higher": 0.45, "net_spin_moment_mu_B": 0, "new_bonds_angstrom": {"Hf8–F226": 2.2, "Zr9–O100": 2.42, "Hf14–O50": 2.23, "Zr19–F226": 2.09, "Si131–O209": 1.71}, "broken_bonds_angstrom": {"Zr9–O204": 3.03, "Zr11–O69": 3.16, "Hf20–O50": 3.1, "Zr35–O43": 3.15}}, {"eV_higher": 0.55, "net_spin_moment_mu_B": 0, "new_bonds_angstrom": {"Hf14–O50": 2.26, "Zr19–F226": 2.29, "Si131–O209": 1.8, "Si131–F226": 1.78}, "broken_bonds_angstrom": {"Zr9–O204": 2.87, "Zr11–O69": 3.08, "Hf20–O50": 2.97}}]}, "charge 0": {"r²SCAN": [{"eV_higher": 0.22, "net_spin_moment_mu_B": 1, "new_bonds_angstrom": {"Hf8–F226": 2.19, "Zr9–O100": 2.22, "Hf14–O50": 2.27, "Zr19–F226": 2.09}, "broken_bonds_angstrom": {"Zr9–O204": 3.08, "Zr11–O69": 3.17, "Hf20–O50": 3.07}}, {"eV_higher": 0.53, "net_spin_moment_mu_B": 1, "new_bonds_angstrom": {"Hf8–F226": 2.17, "Zr9–O100": 2.29, "Hf14–O50": 2.27, "Zr19–F226": 2.1, "Si131–O209": 1.69}, "broken_bonds_angstrom": {"Zr9–O204": 3.05, "Zr11–O69": 3.1, "Hf20–O50": 3.05}}, {"eV_higher": 0.75, "net_spin_moment_mu_B": 1, "new_bonds_angstrom": {"Hf8–F226": 2.21, "Zr9–O100": 2.29, "Hf14–O50": 2.28, "Zr19–F226": 2.07}, "broken_bonds_angstrom": {"Zr9–O204": 3.05, "Zr11–O69": 3.1, "Hf20–O50": 3.02}}]}}, "run_times": ["r²SCAN relaxation in our DFT code, 15 runs (224 to 225 atoms): 88 to 713 s each on 16 vCPUs (AMD EPYC, Intel Xeon).", "search of the defect's forms with the learned potential PET-MAD, 6 runs (224 to 226 atoms): 189 to 442 s each on 16 vCPUs (AMD EPYC).", "r²SCAN single point with a search for lower states in our DFT code, 4 runs (224 to 225 atoms): 170 to 634 s each on 16 vCPUs (AMD EPYC, Intel Xeon).", "r²SCAN rough single points on the proposed forms in our DFT code, 8 runs (224 to 226 atoms): 59 to 407 s each on 16 vCPUs (AMD EPYC, AMD EPYC 9755, Intel Xeon, Intel Xeon Platinum 8175M).", "relaxations with a learned potential, and not DFT, 18 runs (224 to 226 atoms): 6 to 19 s each on one shared H100.", "HSE06 relaxation in our DFT code, 7 runs (224 to 225 atoms): 453 to 4,868 s each on 16 vCPUs (AMD EPYC, Intel Xeon).", "HSE06 single point with a search for lower states in our DFT code, 4 runs (224 to 225 atoms): 41 to 71 s each on one H200.", "HSE06 relaxation in our DFT code (224 atoms): 18 s on one H200.", "HISS single point with a search for lower states in our DFT code, 4 runs (224 to 225 atoms): 57 to 92 s each on one H200.", "TASK single point with a search for lower states in our DFT code, 4 runs (224 to 225 atoms): 164 to 546 s each on 16 vCPUs (AMD EPYC, Intel Xeon).", "r²SCAN relaxation in our DFT code, 50 runs (225 to 226 atoms): 13 to 41 s each on one H100.", "r²SCAN single point with a search for lower states in our DFT code, 7 runs (225 to 226 atoms): 14 to 21 s each on one H100.", "HSE06 relaxation in our DFT code, 7 runs (225 to 226 atoms): 20 to 77 s each on one H100.", "HSE06 single point with a search for lower states in our DFT code, 6 runs (225 to 226 atoms): 44 to 65 s each on one H100.", "HISS single point with a search for lower states in our DFT code, 3 runs (225 atoms): 61 to 74 s each on one H100.", "TASK single point with a search for lower states in our DFT code, 3 runs (225 atoms): 15 to 23 s each on one H100."]}